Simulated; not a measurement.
{"title": "On SnF₄(001), one Sn atom takes 3 Me₂amd in exchange for the surface's halide", "sort": "ligand exchange", "process": "A model of a step in thermal atomic layer etching. Materials and reagents are varied systematically, so this pair needn't be a known or workable etch.", "surface": "SnF₄(001). The reacting atom is one of the top Sn atoms, chosen for its low coordination. It starts with 6 F as neighbours, of which 2 F are terminal.", "notation": "Each energy is that of its equation's right side less the left, so it's negative where energy is released. What isn't in square brackets is a gas. Me₂amd is N,N'-dimethylacetamidinate.", "series": [{"series": "On fluorides and fluorinated surfaces, a metal atom takes 3 Me₂amd in exchange for the surface's halide", "what_changes": "the surface", "here": "SnF₄(001)"}, {"series": "On SnF₄(001), one Sn atom takes 3 of an anionic ligand in exchange for the surface's halide", "what_changes": "the ligand", "here": "Me₂amd"}, {"series": "On SnF₄(001), one Sn atom takes one Me₂amd after another", "what_changes": "their number", "here": 3}], "method": {"slab": "The slab was cut from the crystal, at r²SCAN+rVV10's lattice, as a stoichiometric and nonpolar one whose ending the learned potential PET-MAD chose. Both its sides were relaxed in r²SCAN+rVV10 before its lowest atoms were held. For this record DFT relaxed all but the 40 held atoms of the slab's 150 (Sn₃₀F₁₂₀), in a periodic cell of 12.84 by 12.84 Å at 90° (1.65 nm²) that is 30 Å high.", "dft": "Plane-wave PAW DFT in our DFT code, with a cutoff of 570 eV (around which the plane waves fade out), the Γ point alone, Gaussian smearing of 0.02 eV and a dipole correction. Each gas is one molecule in a box, at the same cutoff. Structures were converged on r²SCAN+rVV10's own forces, to 0.03 eV/Å unless a doubt says otherwise, by our optimiser, in which a learned potential only chooses the next point. Each energy is then a single point with a search for lower electronic states, magnetic ones included. The values in HSE06-D3(BJ), rev-vdW-DF2, RPBE and ωB97M-V are such single points on r²SCAN+rVV10's structures, and not those methods' own minima or saddles. RPBE has no dispersion term, so can put a state that dispersion binds, as it does a large adsorbed molecule, far too high.", "search": "Each changed surface was searched with the potential PET-MAD-S 1.6, learned from r²SCAN without spin, with D3(BJ) added, in 480 to 576 relaxations from random starts, short hot dynamics, ligands placed anew and hops of anions. Only forms in which every ligand is whole and bonded to the reacting atom, and no other metal atom has moved by over 1.6 Å, were counted. Those counts include a deeper search, from new starts and with more moves of anions, for the surface with 2 Me₂amd on its Sn atom and 2 F fewer, the surface with 3 Me₂amd on its Sn atom and 3 F fewer and the surface without its Sn atom and 4 F. The vacancy was also searched without the limit on moves, which gained 0.1 eV at most. Molecules' shapes and spins were searched with the learned potential OrbMol-v2. DFT relaxed the lowest one or few of each, and its own lowest is given. A lower form may exist.", "crystal": "The bulk crystal is SnF₄ in the space group I4/mmm, relaxed in r²SCAN+rVV10, with a 6×6×7 mesh of k-points."}, "known_errors": ["This sort missed our check against the temperatures at which chlorosilanes and TiCl₄ begin to etch fluoride powders, which tests only an order. Over 17 cases, the energy of an atom's whole removal from one flat face in r²SCAN+rVV10 put 28 of 38 like pairs (74%) in the measured order, where the mark was 75% and chance gives 50%. Those cases rest on seven slabs, and no other ligand or sort of surface was tested.", "A search with twice the effort and another seed led DFT to a form of one of the changed surfaces over 0.1 eV lower in 11 of 46 repeated cases (by up to 1.33 eV). Those repeats were made without any deeper search. On halides, slabs with 1.5 to 2.1 times the atoms changed 12 cases' energies by 0.076 eV on average (2.1% of their mean size), and by at most 0.22. VASP, on the same structures and where it found the same total moments, changed 26 cases' energies by 0.035 eV on average (1.3% of their mean size), and by at most 0.18. A finer k-mesh changed 24 cases' energies by 0.007 eV on average (0.2% of their mean size), and by at most 0.08.", "With two or more ligands on the atom, one search alone can miss a far lower form. ", "Molecules and crystals passed our check of the changes between like cases, against measured or tabulated enthalpies, which include the vibrations that these energies lack. r²SCAN+rVV10's mean errors, with their shares of the enthalpies' mean size, were 0.17 eV (5%) for 19 sublimations of halides, 0.10 eV (9%) for 13 gaseous dimers and adducts, 0.31 eV (33%) for 9 gas reactions that each exchange two to four F for Cl (half of it from InF₃ alone) and 0.33 eV (35%) for 4 reactions that form gaseous acetylacetonates. In the first two groups its values mostly lie above the enthalpies. On r²SCAN+rVV10's structures the four shares were 4, 8, 50 and 52% in HSE06-D3(BJ); 11, 10, 39 and 46% in rev-vdW-DF2; 43, 42, 41 and 53% in RPBE; 4, 5, 35 and 24% in ωB97M-V.", "Energies are electronic ones, extrapolated to no smearing, with no zero-point, thermal or entropy terms and no spin–orbit coupling. They hold for this slab and coverage, and the slab's size wasn't varied for this case.", "These are differences between minima. No barrier was calculated, nor any decomposition of the ligands, and each gas is the one written molecule, though some would condense or form larger ones."], "values": [{"quantity": "energy to take up the last ligand from its acid", "definition": "[the surface with 2 Me₂amd on its Sn atom and 2 F fewer] + H(Me₂amd) → [the surface with 3 Me₂amd on its Sn atom and 3 F fewer] + HF", "eV": {"r²SCAN+rVV10": 0.38, "HSE06-D3(BJ)": 0.27, "rev-vdW-DF2": 0.25, "RPBE": 1.23}, "agreement": "The 3 methods with dispersion agree on the sign, and span 0.13 eV, or 34% of r²SCAN+rVV10's value. RPBE, without dispersion, has the same sign as r²SCAN+rVV10."}, {"quantity": "energy for the atom to leave with its ligands", "definition": "[the surface with 3 Me₂amd on its Sn atom and 3 F fewer] → [the surface without its Sn atom and 4 F] + SnF(Me₂amd)₃", "eV": {"r²SCAN+rVV10": 5.08, "HSE06-D3(BJ)": 4.62, "rev-vdW-DF2": 4.23, "RPBE": 0.98}, "agreement": "The 3 methods with dispersion agree on the sign, and span 0.85 eV, or 17% of r²SCAN+rVV10's value. RPBE, without dispersion, has the same sign as r²SCAN+rVV10."}, {"quantity": "energy for the atom to leave as its plain halide", "definition": "[the starting surface] → [the surface without its Sn atom and 4 F] + SnF₄", "eV": {"r²SCAN+rVV10": 4.56, "HSE06-D3(BJ)": 4.04, "rev-vdW-DF2": 3.28, "RPBE": 1.47, "ωB97M-V": 4.3}, "agreement": "The 4 methods with dispersion agree on the sign, and span 1.28 eV, or 28% of r²SCAN+rVV10's value. RPBE, without dispersion, has the same sign as r²SCAN+rVV10."}, {"quantity": "energy of the whole removal from this site", "definition": "[the starting surface] + 3 H(Me₂amd) → [the surface without its Sn atom and 4 F] + SnF(Me₂amd)₃ + 3 HF", "eV": {"r²SCAN+rVV10": 4.52, "HSE06-D3(BJ)": 3.87, "rev-vdW-DF2": 3.25, "RPBE": 2.37, "ωB97M-V": 4.22}, "agreement": "The 4 methods with dispersion agree on the sign, and span 1.27 eV, or 28% of r²SCAN+rVV10's value. RPBE, without dispersion, has the same sign as r²SCAN+rVV10."}, {"quantity": "energy of the whole removal from the bulk crystal", "definition": "[one Sn atom's share of the bulk crystal] + 3 H(Me₂amd) → SnF(Me₂amd)₃ + 3 HF", "eV": {"r²SCAN+rVV10": 2.09, "HSE06-D3(BJ)": 1.57, "rev-vdW-DF2": 1.44, "RPBE": 1.19, "ωB97M-V": 1.89}, "agreement": "The 4 methods with dispersion agree on the sign, and span 0.65 eV, or 31% of r²SCAN+rVV10's value. RPBE, without dispersion, has the same sign as r²SCAN+rVV10."}], "notes": ["With 2 Me₂amd, the Sn atom has moved 2.1 Å from its site, and is already partly removed.", "In the search for the surface with 3 Me₂amd on its Sn atom and 3 F fewer, the learned potential met a form 0.19 eV below its own lowest, in which a ligand broke up or bonded to another atom than a metal's, and which DFT didn't calculate. That form was passed over, so the state may be metastable.", "With 3 Me₂amd, the Sn atom has moved 3.1 Å from its site, and is already partly removed."], "states": {"about": "All of these are r²SCAN+rVV10's, unless a key names another method. An atom's number is its place in the cell, and a bonded neighbour is any atom within about 1.3 times the sum of the covalent radii. A slab's gap and edges are those of the whole thin slab at its k-points, surface states and underside included, so they aren't the material's own. Where a molecule has no bound empty level, its LUMO is a state of its box. The dipole is the whole cell's, and is positive where its positive end is on top. Numbers differ from state to state. Positions are those of the reacting atom, its ligands and their bonded neighbours, or of the atoms around a vacancy, with the vacuum along +z.", "each": [{"state": "the starting surface", "formula": "Sn₃₀F₁₂₀", "bonded_neighbours_Å": {"Sn13": "F79 1.87, F80 1.89, F78 2.03, F83 2.03, F117 2.03, F92 2.03"}, "bonds_that_tie_it_to_the_surface_Å": {"Sn13": [2.03, 2.03, 2.03, 2.03]}, "bader_charges_e": {"Sn13": 2.87}, "gap_eV": {"r²SCAN+rVV10": 4.47, "HSE06-D3(BJ)": 5.94}, "band_edges_from_the_vacuum_eV": {"r²SCAN+rVV10": {"highest_filled": -11.32, "lowest_empty": -6.85}, "HSE06-D3(BJ)": {"highest_filled": -12.55, "lowest_empty": -6.61}}, "dipole_e_Å": 0.0, "positions_Å": "Sn13 6.42 0.00 15.54; F78 7.06 1.93 15.56; F79 6.42 0.00 17.41; F80 6.42 0.00 13.65; F83 8.35 -0.64 15.56; F92 5.78 -1.93 15.56; F117 4.49 0.64 15.56"}, {"state": "the surface with 2 Me₂amd on its Sn atom and 2 F fewer", "formula": "Sn₃₀C₈H₁₈N₄F₁₁₈", "other_starts_relaxed_by_dft_lie_higher_by_eV": [0.45, 0.45, 0.45], "bonded_neighbours_Å": {"Sn13": "F46 1.94, F82 2.10, F78 2.16, N168 2.13, N164 2.14, N149 2.17, C166 2.56"}, "bonds_that_tie_it_to_the_surface_Å": {"Sn13": [2.1, 2.16]}, "ligands'_bonds_to_metal_atoms_Å": ["Me₂amd: N149–Sn13 2.17, N153–Sn4 2.05", "Me₂amd: N164–Sn13 2.14, C166–Sn13 2.56, N168–Sn13 2.13"], "rise_from_its_starting_place_Å": 1.77, "bader_charges_e": {"Sn13": 2.52, "N149": -1.33, "N153": -1.31, "N164": -1.31, "N168": -1.35, "sum over the ligands": -0.59}, "gap_eV": {"r²SCAN+rVV10": 1.34, "HSE06-D3(BJ)": 2.24}, "dipole_e_Å": 2.26}, {"state": "the surface with 3 Me₂amd on its Sn atom and 3 F fewer", "formula": "Sn₃₀C₁₂H₂₇N₆F₁₁₇", "other_starts_relaxed_by_dft_lie_higher_by_eV": [0.08, 0.09, 0.12, 0.12], "bonded_neighbours_Å": {"Sn13": "N182 2.07, N163 2.13, N167 2.16, N148 2.17, N178 2.18, F81 2.18, C180 2.56, C165 2.58"}, "bonds_that_tie_it_to_the_surface_Å": {"Sn13": [2.18]}, "ligands'_bonds_to_metal_atoms_Å": ["Me₂amd: N148–Sn13 2.17, N152–Sn4 2.07", "Me₂amd: N163–Sn13 2.13, N167–Sn13 2.16", "Me₂amd: N178–Sn13 2.18, C180–Sn13 2.56, N182–Sn13 2.07"], "rise_from_its_starting_place_Å": 2.75, "bader_charges_e": {"Sn13": 2.35, "N148": -1.34, "N152": -1.29, "N163": -1.33, "N167": -1.35, "N178": -1.33, "N182": -1.36, "sum over the ligands": -1.03}, "gap_eV": {"r²SCAN+rVV10": 1.15, "HSE06-D3(BJ)": 2.01}, "band_edges_from_the_vacuum_eV": {"r²SCAN+rVV10": {"highest_filled": -5.16, "lowest_empty": -4.0}, "HSE06-D3(BJ)": {"highest_filled": -5.75, "lowest_empty": -3.73}}, "dipole_e_Å": 2.53, "positions_Å": "Sn4 10.42 -1.33 15.77; Sn13 7.83 -0.39 18.29; F81 8.66 -0.52 16.27; N148 8.98 -2.19 18.69; C149 8.25 -3.26 19.36; C150 10.29 -2.21 18.60; C151 11.11 -3.23 19.32; N152 10.89 -1.29 17.79; C153 12.24 -0.80 18.14; H154 7.30 -3.41 18.84; H155 8.80 -4.20 19.32; H156 8.04 -2.99 20.39; H157 10.80 -3.35 20.35; H158 10.97 -4.19 18.81; H159 12.17 -3.00 19.26; H160 13.03 -1.49 17.88; H161 12.41 0.15 17.64; H162 12.28 -0.61 19.21; N163 9.03 0.94 19.45; C164 10.29 1.04 20.13; C165 8.12 1.94 19.37; C166 8.30 3.22 20.10; N167 7.11 1.61 18.62; C168 5.83 2.28 18.50; H169 10.20 1.63 21.04; H170 10.62 0.04 20.42; H171 11.06 1.49 19.50; H172 9.21 3.71 19.72; H173 7.46 3.89 19.93; H174 8.43 3.04 21.17; H175 5.93 3.36 18.57; H176 5.14 1.94 19.28; H177 5.40 2.03 17.54; N178 6.12 -1.03 19.47; C179 5.56 -0.78 20.77; C180 5.40 -1.20 18.36; C181 3.93 -1.39 18.34; N182 6.17 -1.12 17.28; C183 5.88 -1.37 15.90; H184 5.65 0.28 21.05; H185 6.07 -1.37 21.53; H186 4.50 -1.04 20.81; H187 3.44 -0.47 18.67; H188 3.59 -1.61 17.34; H189 3.64 -2.21 19.00; H190 6.21 -0.53 15.28; H191 4.81 -1.48 15.72; H192 6.44 -2.24 15.54"}, {"state": "H(Me₂amd)", "formula": "C₄H₁₀N₂", "other_starts_relaxed_by_dft_lie_higher_by_eV": [0.05], "bonded_neighbours_Å": {"H1": "N2 1.00"}, "bader_charges_e": {"H1": 0.39, "N6": -1.24}}, {"state": "HF", "formula": "HF", "bonded_neighbours_Å": {"H1": "F2 0.92"}, "bader_charges_e": {"H1": 0.72, "F2": -0.72}}, {"state": "the surface without its Sn atom and 4 F", "formula": "Sn₂₉F₁₁₆", "other_starts_relaxed_by_dft_lie_higher_by_eV": [0.0, 0.07, 0.16], "bonded_neighbours_Å": {"F82": "Sn4 1.90", "F78": "Sn21 1.90", "F77": "Sn10 1.86", "F79": "Sn20 1.90", "Sn21": "F113 1.88, F78 1.90, F114 1.92, F123 2.08, F112 2.10, F143 2.13", "Sn15": "F92 1.86, F93 1.88, F102 2.00, F124 2.01, F91 2.04", "Sn10": "F77 1.86, F70 1.88, F67 2.00, F68 2.01, F69 2.04", "Sn20": "F105 1.89, F79 1.90, F111 2.02, F75 2.03, F99 2.04, F110 2.04"}, "gap_eV": {"r²SCAN+rVV10": 3.42, "HSE06-D3(BJ)": 4.88}, "dipole_e_Å": 0.05, "positions_Å": "Sn10 7.72 16.62 15.20; Sn15 5.11 9.08 15.18; Sn20 5.14 15.41 11.73; Sn21 2.71 14.12 15.61; F77 7.22 15.30 16.40; F78 4.50 13.52 15.63; F79 5.30 15.49 13.62; F82 8.34 12.18 15.63"}, {"state": "SnF(Me₂amd)₃", "formula": "SnC₁₂H₂₇N₆F", "other_starts_relaxed_by_dft_lie_higher_by_eV": [0.02], "bonded_neighbours_Å": {"Sn1": "F2 1.98, N18 2.09, N37 2.15, N7 2.19, N3 2.19, N33 2.24, C35 2.63, C5 2.64"}, "bader_charges_e": {"Sn1": 2.42, "F2": -0.78, "N3": -1.32, "N7": -1.33, "N18": -1.33, "N22": -1.27, "N33": -1.32, "N37": -1.33}, "homo_lumo_gap_eV": {"r²SCAN+rVV10": 4.09, "HSE06-D3(BJ)": 4.4}, "positions_Å": "Sn1 10.58 10.53 9.19; F2 9.82 11.53 7.66; N3 11.01 8.60 10.14; C4 11.60 8.05 11.33; C5 10.66 7.89 9.08; C6 10.71 6.40 9.05; N7 10.26 8.66 8.08; C8 9.71 8.20 6.84; H9 11.69 8.85 12.07; H10 10.98 7.25 11.77; H11 12.60 7.65 11.16; H12 9.98 5.99 9.75; H13 10.49 6.01 8.05; H14 11.69 6.05 9.36; H15 8.83 7.55 6.98; H16 9.39 9.07 6.26; H17 10.44 7.65 6.23; N18 12.50 11.00 8.51; C19 12.83 11.12 7.11; C20 13.44 11.04 9.49; C21 14.87 11.26 9.08; N22 13.01 10.89 10.70; C23 13.93 10.95 11.81; H24 13.41 12.03 6.89; H25 13.40 10.26 6.73; H26 11.90 11.19 6.55; H27 15.16 10.55 8.30; H28 15.55 11.15 9.93; H29 15.00 12.26 8.67; H30 13.37 10.88 12.74; H31 14.66 10.12 11.82; H32 14.51 11.88 11.86; N33 8.53 10.49 10.07; C34 7.23 9.90 9.90; C35 8.79 11.53 10.84; C36 7.82 12.19 11.76; N37 10.04 11.95 10.70; C38 10.64 13.01 11.47; H39 6.80 9.53 10.84; H40 6.51 10.58 9.43; H41 7.34 9.04 9.24; H42 7.71 13.24 11.48; H43 6.85 11.71 11.74; H44 8.21 12.17 12.78; H45 10.54 12.84 12.55; H46 10.22 13.99 11.23; H47 11.71 13.02 11.25"}, {"state": "SnF₄", "formula": "SnF₄", "bonded_neighbours_Å": {"Sn1": "F5 1.88, F4 1.88, F2 1.88, F3 1.88"}, "bader_charges_e": {"Sn1": 2.72, "F5": -0.68}}]}, "run_times": ["r²SCAN+rVV10 relaxation in our DFT code, with the learned potential PET-MAD choosing the steps, 19 runs (145 to 192 atoms): 55 to 661 s each on 16 vCPUs (AMD EPYC, Intel Xeon).", "r²SCAN+rVV10 single point in our DFT code, with a search for lower electronic states, 19 runs (145 to 192 atoms): 74 to 353 s each on 16 vCPUs (AMD EPYC, AMD EPYC 9755, Intel Xeon, Intel Xeon 6975P-C).", "search for low forms with the learned potential PET-MAD and D3(BJ), 9 runs (145 to 192 atoms): 1,946 to 8,498 s each on 16 vCPUs (AMD EPYC, Intel Xeon).", "search for low forms with the learned potential PET-MAD and D3(BJ) (150 atoms): 3,029 s on 32 vCPUs (AMD EPYC).", "rev-vdW-DF2 single point in our DFT code, with a search for lower electronic states, 5 runs (145 to 192 atoms): 54 to 198 s each on 16 vCPUs (AMD EPYC, AMD EPYC 9755).", "RPBE single point in our DFT code, with a search for lower electronic states, 5 runs (145 to 192 atoms): 41 to 131 s each on 16 vCPUs (AMD EPYC, AMD EPYC 9755).", "HSE06-D3(BJ) single point in our DFT code, with a search for lower electronic states, 2 runs (145 to 150 atoms): 19 to 20 s each on one H200.", "ωB97M-V single point in our DFT code, with a search for lower electronic states, 2 runs (145 to 150 atoms): 34 to 40 s each on one H200.", "HSE06-D3(BJ) single point in our DFT code, with a search for lower electronic states, 2 runs (178 to 192 atoms): 21 to 22 s each on one H100.", "ωB97M-V single point in our DFT code, with a search for lower electronic states (178 atoms): 49 s on one H100.", "search for a molecule's low forms with the learned potential OrbMol-v2, 4 runs (2 to 47 atoms): 13 to 502 s each on 8 vCPUs (AMD EPYC).", "r²SCAN+rVV10 relaxation of a molecule in our DFT code, with the learned potential OrbMol-v2 choosing the steps, 6 runs (2 to 47 atoms): 12 to 305 s each on 16 vCPUs (AMD EPYC, Intel Xeon).", "r²SCAN+rVV10 single point of a molecule in our DFT code, with a search for lower electronic states, 4 runs (2 to 16 atoms): 32 to 47 s each on 8 vCPUs (AMD EPYC).", "rev-vdW-DF2 single point of a molecule in our DFT code, with a search for lower electronic states, 3 runs (2 to 16 atoms): 18 to 47 s each on 8 vCPUs (AMD EPYC).", "RPBE single point of a molecule in our DFT code, with a search for lower electronic states, 3 runs (2 to 16 atoms): 9 to 29 s each on 8 vCPUs (AMD EPYC).", "HSE06-D3(BJ) single point of a molecule in our DFT code, with a search for lower electronic states (16 atoms): 27 s on 16 vCPUs (AMD EPYC).", "ωB97M-V single point of a molecule in our DFT code, with a search for lower electronic states (16 atoms): 129 s on 16 vCPUs (AMD EPYC).", "HSE06-D3(BJ) single point of a molecule in our DFT code, with a search for lower electronic states (2 atoms): 19 s on 8 vCPUs (AMD EPYC).", "ωB97M-V single point of a molecule in our DFT code, with a search for lower electronic states (2 atoms): 66 s on 8 vCPUs (AMD EPYC).", "r²SCAN+rVV10 single point of a molecule in our DFT code, with a search for lower electronic states, 2 runs (47 atoms): 152 to 172 s each on 16 vCPUs (Intel Xeon).", "rev-vdW-DF2 single point of a molecule in our DFT code, with a search for lower electronic states (47 atoms): 62 s on 16 vCPUs (Intel Xeon).", "RPBE single point of a molecule in our DFT code, with a search for lower electronic states (47 atoms): 50 s on 16 vCPUs (Intel Xeon).", "HSE06-D3(BJ) single point of a molecule in our DFT code, with a search for lower electronic states (47 atoms): 16 s on one H100.", "ωB97M-V single point of a molecule in our DFT code, with a search for lower electronic states (47 atoms): 31 s on one H100.", "HSE06-D3(BJ) single point of a molecule in our DFT code, with a search for lower electronic states (5 atoms): 10 s on one H200.", "ωB97M-V single point of a molecule in our DFT code, with a search for lower electronic states (5 atoms): 13 s on one H200.", "HSE06-D3(BJ) single point in our DFT code, with a search for lower electronic states (145 atoms): 587 s on 16 vCPUs (Intel Xeon 6975P-C).", "ωB97M-V single point in our DFT code, with a search for lower electronic states (145 atoms): 1,337 s on 16 vCPUs (AMD EPYC).", "r²SCAN+rVV10 single point of the bulk crystal in our DFT code, with a search for lower electronic states (5 atoms): 7 s on 16 vCPUs (AMD EPYC).", "rev-vdW-DF2 single point of the bulk crystal in our DFT code, with a search for lower electronic states (5 atoms): 5 s on 16 vCPUs (AMD EPYC).", "RPBE single point of the bulk crystal in our DFT code, with a search for lower electronic states (5 atoms): 6 s on 16 vCPUs (AMD EPYC).", "HSE06-D3(BJ) single point of the bulk crystal in our DFT code, with a search for lower electronic states (5 atoms): 16 s on one H200.", "ωB97M-V single point of the bulk crystal in our DFT code, with a search for lower electronic states (5 atoms): 18 s on one H100."]}